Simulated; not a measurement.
{"formula": "ThCo2Si2", "space_group": "I4/mmm", "property": "orbital make-up of the electronic states", "method": {"name": "r²SCAN, with Löwdin's projections of the states", "program": "our DFT code", "known_error": "In our tests on 61 crystals, our DFT code and VASP agreed within 0.05 eV on a centre and 1 point on a share nine times in ten, but another choice of orbitals often changes a share by 10 to 60% of itself, and typically moves a centre by 0.1 eV, or by 0.3 for an early metal's d and 0.7 for a metal's p."}, "notes": ["Our DFT code projects the states on free atoms' orbitals, made orthogonal by Löwdin's method, and our own script averages over energy, so counts and shares are approximate.", "A shell's centre is the mean energy of the middle 80% of its filled states, over all its element's atoms, and its marks are the means around their 10% and 90% points. Its count includes its share of the bonds, so a formally empty shell has one too.", "Energies are from the Fermi level, and states are counted down to −12 eV, or −17 for Th 6d and Si 3p. A shell may have gaps between its marks, so its centre is a mean and needn't be a level. Weight in a distant band can pull a mark far out, and the centre too.", "Densities of states are of both spins, and are converged to about 5%, except beside narrow peaks and in dips. Those at the Fermi level are averaged over about 0.1 eV, so beside a steep edge they take in its tail.", "The rest of the states lies in shells that aren't named, such as most elements' outer s, or in no orbital, as between the atoms. Most metals' empty p shells aren't projected on, so their neighbours' counts and shares take in part of that weight.", "The d shell of Th is wide enough to take in part of the neighbours' states, so its weight in the filled states and at the Fermi level can be too high.", "The f shell of Th is empty in the free atom, so its count is mixed in from other states, and its weight in the filled states and at the Fermi level depends much on the projection.", "These states are calculated without spin–orbit coupling, which would split Th 5f and Th 6d.", "The remaining notes are on the crystal's structure and ground state.", "r²SCAN can give a metal moments that are too large, or that the real one lacks, and can choose the wrong order."], "caution": "The crystal's structure or ground state is in some doubt; see the notes after the results.", "values": {"filled_shells": {"Th 6d": {"electrons_per_atom": 2.9, "centre_eV": -3.01, "lower_mark_eV": -8.1, "upper_mark_eV": -0.5}, "Th 5f": {"electrons_per_atom": 0.6, "centre_eV": -1.97, "lower_mark_eV": -5.3, "upper_mark_eV": -0.3}, "Co 3d": {"electrons_per_atom": 7.9, "centre_eV": -1.94, "lower_mark_eV": -3.7, "upper_mark_eV": -0.7}, "Si 3p": {"electrons_per_atom": 2.9, "centre_eV": -3.39, "lower_mark_eV": -5.9, "upper_mark_eV": -1.0}}, "states_at_the_fermi_level_per_eV_per_atom": 0.52, "mean_states_per_eV_per_atom_in_ranges_from_the_fermi_level": {"−1.5 to 0 eV": 1.12, "−0.3 to 0 eV": 0.68, "0 to 0.3 eV": 0.44, "0 to 1.5 eV": 0.48}, "shares_at_the_fermi_level_percent": {"Co 3d": 46, "Th 6d": 20, "Si 3p": 16, "Th 5f": 8, "the rest": 10}, "states_at_the_fermi_level_per_eV_per_atom_of_its_element": {"Th 6d": 0.51, "Th 5f": 0.21, "Co 3d": 0.6, "Si 3p": 0.21}}, "structure": {"cell": {"a": 4.062, "c": 9.482}, "sites": [["Th", "2a", 0, 0, 0], ["Co", "4d", 0, 0.5, 0.25], ["Si", "4e", 0, 0, 0.364]], "relaxed_in": "r²SCAN", "starting_structure": "a calculated one from the Materials Project"}, "ground_state": {"method": "r²SCAN", "program": "our DFT code", "energy_above_hull_meV_per_atom": 0, "magnetic_order": "ferromagnetic"}, "notes_on_the_results": {"notes": ["Within 1.5 eV of the Fermi level the density of states, per eV and atom and averaged over about 0.1 eV, is highest (1.59) at the lower end of that range. Within 1.5 eV of the Fermi level it is lowest (0.34) at +0.70 eV.", "The remaining notes are on the crystal's structure and ground state.", "Learned potentials relaxed some other structures of this formula and put them higher, and DFT didn't calculate them, so one may still be lower."]}, "run_times": {"this_property": ["Our DFT code, r²SCAN single point with density of states (5 atoms, 10×10×10 k-mesh, 18×18×18 k-mesh for the density of states, spin-polarised): 28 s on 16 vCPUs (AMD EPYC)."]}}